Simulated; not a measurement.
{"formula": "Na3SbSe4", "space_group": "I-43m", "property": "large polarons", "method": {"name": "r²SCAN+rVV10, by Fröhlich's model and Feynman's solution of it, from the band masses, the Born charges and the vibrations at Γ, with the response to a field in r²SCAN", "program": "dft", "known_error": "In our tests on six simple semiconductors and halides, the electrons' coupling lay within 20% of the value that follows from measurements in five (listed by Devreese, arXiv:cond-mat/0004497) and was half of it in CuCl (whose measured phonon we took from memory), and holes, edges of d or f bands and compounds of Pb, Bi or Po weren't tested."}, "notes": ["Spin–orbit coupling is left out. Where an edge is made of the levels of Sb or Se, other than s levels, it can change that carrier's mass severalfold, and the other values change with the mass.", "Masses are in electron masses, at the polar phonons' energy from each band edge, and α is the Fröhlich coupling. The model leaves out short-range forces, which can trap a carrier whatever its α.", "The remaining notes are on the crystal's structure and ground state.", "The gap in r²SCAN+rVV10 is typically 20 to 30% too narrow, by our tests."], "caution": "Some of these results are doubtful; see the notes after them.", "values": {"electron_frohlich_coupling": 2.16, "electron_polaron_binding_meV": 42, "electron_polaron_mass_m_e": 0.82, "hole_frohlich_coupling": 2.88, "hole_polaron_binding_meV": 56, "hole_polaron_mass_m_e": 2.2, "mean_longitudinal_polar_phonon_meV": 19}, "structure": {"cell": {"a": 7.425}, "sites": [["Na", "6b", 0, 0.5, 0.5], ["Sb", "2a", 0, 0, 0], ["Se", "8c", 0.1936, 0.1936, 0.1936]], "relaxed_in": "r²SCAN+rVV10", "starting_structure": "a measured one from the Crystallography Open Database"}, "ground_state": {"method": "r²SCAN+rVV10", "program": "dft", "energy_above_hull_meV_per_atom": 0, "magnetic_order": "none"}, "notes_on_the_results": {"notes": ["ε∞ is 5.45 and ε₀ is 13.0, and 1/ε∞ − 1/ε₀, as a mean over directions, is 0.106. The longitudinal polar modes that screen most lie between 9 and 33 meV. One mean stands for them only roughly.", "Electrons, at H: the conductivity mass is 0.54, and α uses ⟨√m⟩² = 0.54. Summed over the polar modes, α is 2.16, and with a mean phonon of 19 meV the length √(ħ/2mω) is 19.4 Å. The polaron is bound by 41.8 meV, and its mass is 0.82.", "Holes, at H: the conductivity mass is 1.2, and α uses ⟨√m⟩² = 0.96, over 3 bands. Summed over the polar modes, α is 2.88, and with a mean phonon of 19 meV the length √(ħ/2mω) is 14.5 Å. The polaron is bound by 56.3 meV, and its mass is 2.2. The bands' mixing, which is left out, would make the polaron heavier. By direction and band, the masses run from about 0.55 to 3.0 or more, so one mass stands for them only roughly.", "With so narrow a calculated gap, ε∞ and a light band's mass can be far off, and the polarons' values with them."]}, "run_times": {"this_property": ["r²SCAN+rVV10 finite-difference Γ-point phonons with their ground state (8 atoms, 5×5×5 k-mesh): 23 s on 16 vCPUs (AMD EPYC).", "r²SCAN DFPT permittivity and Born charges with their ground state (8 atoms, 5×5×5 k-mesh, further k-points of its own for the field's response): 19 s on 4 vCPUs (Intel Xeon 6975P-C).", "r²SCAN+rVV10 single point with band energies (8 atoms, 4×4×4 k-mesh, bands at 49 k-points): 14 s on 4 vCPUs (AMD EPYC).", "Together these used 8.3 vCPU-minutes."]}}